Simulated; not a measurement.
{"property": "adsorption energy", "adsorbate": "SiH2I2", "adsorbate_name": "diiodosilane", "adsorbate_formula": "H2I2Si", "surface": "bare bixbyite In₂O₃(111)", "series": ["Adsorption of the disubstituted silanes, SiH2X2, on bare bixbyite In₂O₃(111), changing the group X", "Adsorption of SiH2I2 on bare oxides, changing the oxide", "Adsorption of SiH2I2 on bixbyite In₂O₃(111), changing how the surface is ended"], "definition": "The energy of the slab with one adsorbate, less those of the relaxed clean slab and the free adsorbate, so that a negative one means binding. It has no zero-point, thermal or spin–orbit term.", "method": "Plane-wave PAW DFT, with a dipole correction and Gaussian smearing of 0.01 eV, extrapolated to none. r²SCAN+rVV10 relaxed the slabs at a cutoff of 570 eV with the Γ point. rev-vdW-DF2, RPBE-D3, HSE06-D3 and ωB97M-V are self-consistent single points on those structures, at 510 eV (570 for ωB97M-V). D3 is the dftd3 library's, with zero damping for RPBE and Becke–Johnson damping for HSE06. The free adsorbate is in a box, at Γ. The DFT code's cutoffs are the middle of a smooth edge, and its single points have its search for lower electronic states. The slab's runs have no spin, and that with the adsorbate was tested for a magnetic state.", "slab": "The slab was cut from the bulk crystal, with 3 trilayers, of which the lowest is held. Its back is bare and relaxed. Its cell has 72 O and 48 In, and one adsorbate on one side, which is 0.56 per nm².", "search": "The learned potential PET-MAD with D3 proposed poses from 80 starts and 48 further moves, and a second search proposed other sites for a product. DFT took a few steps in 19 trials, and went on to relax 5. The search was for the whole molecule, and didn't look for its reactions, whose products may lie much lower. Starts were put in contact, so a barrier may lie between the gas and a structure here.", "known_errors": "Against 25 measured energies of small molecules on bare MgO, TiO₂ and ZnO, r²SCAN+rVV10 passed our check. It missed them by 0.12 eV on average (20% of their mean), always binding too strongly, and changes between like cases by 0.08 eV (23%). The other methods' errors in the energies were 9% in rev-vdW-DF2, 17% in RPBE-D3, 24% in HSE06-D3 and 19% in ωB97M-V. None of those adsorbates had I or Si, so this case counts as unchecked. In 76 adsorptions of molecules on silicon and, less often, its oxide and nitride, mostly weak ones, the mean differences from our values corrected to CCSD(T) were 8% (0.05 eV) for r²SCAN+rVV10, 10% for rev-vdW-DF2, 12% for ωB97M-V, 15% for RPBE-D3 and 17% for HSE06-D3. In 70 random cases, two searches that were at least as thorough as this one differed by over 0.05 eV in five (by up to 1.2 eV, or about 50%), and in a sixth only one of them found a minimum with the molecule whole. So a lower structure is missed in a few per cent or more. In 25 cases, 1.3 to 2 times the area moved the energy by 0.02 eV on average (1%), and 0.19 at most. In 27 cases on nine crystalline faces, a slab half as thick again moved it by 0.01 eV on average (1%) and 0.08 at most, but on rutile TiO₂(110) the thickness moved it by up to 0.3 eV (12%).", "adsorption_energy_eV": {"r²SCAN+rVV10": -1.15, "rev-vdW-DF2": -0.78, "RPBE-D3": -0.67, "HSE06-D3": -1.42, "ωB97M-V": -1.05}, "agreement": "The 5 functionals agree on the sign. They span 0.75 eV, or 65% of r²SCAN+rVV10's value.", "lower_product_from_another_start": {"about": "So in r²SCAN+rVV10 the whole adsorbate is at best metastable. The barrier to this wasn't calculated and may be high, and other products may lie lower.", "binding": "It is split into H2ISi (bonded to the surface's O) and I (bonded to the surface's In). Within the adsorbate 1 I–Si bond opened.", "energy_from_the_same_zero_eV": {"r²SCAN+rVV10": -3.82, "rev-vdW-DF2": -3.32, "RPBE-D3": -3.12, "HSE06-D3": -4.03, "ωB97M-V": -3.95}}, "log10_of_the_desorption_rate_per_s": {"about": "Only an estimate, which takes the binding energy for the barrier. Its prefactor of 1e16 per second is assumed, and could be off by two or three powers of ten. Each 0.1 eV of error in the energy is about another, and r²SCAN+rVV10 mostly binds too strongly, so the true rate is probably higher, and may lie outside the range. A reaction may come first.", "150 °C": {"r²SCAN+rVV10": 2, "range_over_the_functionals": [-1, 8]}, "300 °C": {"r²SCAN+rVV10": 6, "range_over_the_functionals": [4, 10]}}, "in_r²SCAN+rVV10": {"geometry": {"about": "A bond here is a distance within 0.4 Å of the sum of two covalent radii, or 0.3 Å with H.", "binding": "Its Si is bonded to 1 O of the surface; 1 of its H is bonded to 1 In of the surface; 1 of its I is bonded to 1 In of the surface.", "bonds_to_the_surface": {"adsorbate Si (which had bonds to 2 H and 2 I) to surface O (which had bonds to 3 In)": {"ang": [1.71], "bond_index_ICOBI": [0.63]}, "adsorbate H (which had bonds to 1 Si) to surface In (which had bonds to 5 O)": {"ang": [2.01], "bond_index_ICOBI": [0.26]}, "adsorbate I (which had bonds to 1 Si) to surface In (which had bonds to 5 O)": {"ang": [3.13], "bond_index_ICOBI": [0.34]}}, "height_of_its_lowest_Si_over_the_outermost_O_ang": 1.32, "its_most_changed_bonds_free_and_adsorbed_ang": {"Si–H": [[1.475, 1.635], [1.475, 1.508]], "I–Si": [[2.435, 2.538], [2.435, 2.505]]}, "largest_move_in_the_slab_but_for_H_ang": {"In": 0.22}, "shortest_distance_to_its_periodic_images_ang": 10.73}, "parts_of_the_energy_eV": {"straining_the_slab": 0.76, "straining_the_adsorbate": 1.96, "joining_the_two_in_those_shapes": -3.87}, "rVV10's_term_within_the_whole_eV": -0.43, "bader_charges_e": {"net_on_the_adsorbate's_atoms": 0.26, "at_its_closest_bonds_before_and_after": {"adsorbate Si (which had bonds to 2 H and 2 I)": [2.51, 2.62], "surface O (which had bonds to 3 In)": [-1.26, -1.49], "adsorbate H (which had bonds to 1 Si)": [-0.67, -0.63], "adsorbate I (which had bonds to 1 Si)": [-0.59, -0.51]}}, "dipole_of_the_free_adsorbate_debye": 0.78, "shift_of_the_vacuum_level_on_adsorption_eV": 0.41, "vibrations": {"about": "Harmonic and unscaled. The slab is fixed but for atoms bonded to the adsorbate (unless 6.5 or more times as heavy as their partner), so some modes are partly the slab's. The zero-point change is with all of it fixed. The adsorbed list has only modes with over 12% of their kinetic energy on the adsorbate, so it may lack the Si–O and I–In stretching against the surface, in which mostly the slab's lighter atom moves. Modes against the surface are rough, and those under 100 cm⁻¹ aren't listed.", "free_per_cm": [2261, 2242, 929, 792, 664, 497, 395, 326], "adsorbed_per_cm": [2028, 1409, 1184, 964, 857, 768, 702, 450, 384, 293, 264, 216, 193], "change_of_zero_point_energy_on_adsorption_eV": 0.03}, "other_relaxed_structures": [{"binding": "Its I is near enough to the surface's In for a long or partial bond.", "closest_bonds": ["adsorbate I (which had bonds to 1 Si) to surface In (which had bonds to 5 O), 3.36 Å"], "energy_from_the_same_zero_eV": -1.07}], "structure": {"about": "In Å, from the slab's nearest atom, with z along the outward normal.", "cell_ang": [[14.324, 0.0, 0.0], [-7.162, 12.405, 0.0], [0.0, 0.0, 29.0]], "adsorbate": ["Si -0.09 -0.39 1.67", "H -0.80 0.89 2.03", "H 0.60 -1.82 1.28", "I -1.65 -1.75 3.08", "I 2.15 0.29 2.65"], "nearest_atoms_of_the_slab": ["O 0.00 0.00 0.00", "In 0.35 -2.22 -0.67", "In -1.75 1.17 -0.53", "O -1.55 -2.98 -0.24", "O 2.24 -1.36 -1.17", "In 2.27 0.76 -0.44", "O -1.29 3.21 -0.14", "O -3.15 -0.28 -0.04", "O 4.21 0.13 -0.07", "O 0.71 -4.35 -1.02", "O 2.17 2.85 -0.13"]}}, "orbital_levels_from_the_vacuum_eV": {"about": "A thin slab's edges differ from a thick crystal's, and may be those of either face. An empty level within 1.2 eV of the vacuum is left out.", "r²SCAN+rVV10": {"clean_slab_over_the_whole_zone": {"highest_filled": -6.5, "lowest_empty": -5.09}, "free_adsorbate": {"highest_filled": -6.93, "lowest_empty": -2.03}, "with_the_adsorbate_on_the_mesh": {"highest_filled": -6.43, "lowest_empty": -5.42, "shares_of_those_on_the_adsorbate": [0.91, 0.02]}}, "HSE06": {"clean_slab_over_the_whole_zone": {"highest_filled": -7.18, "lowest_empty": -4.79}, "free_adsorbate": {"highest_filled": -7.38, "lowest_empty": -1.9}, "with_the_adsorbate_on_the_mesh": {"highest_filled": -6.85, "lowest_empty": -5.18, "shares_of_those_on_the_adsorbate": [0.93, 0.02]}}}, "runs_below": "They are those on the slab with its adsorbate, and any that ran out of memory. The references' had like inputs, and are left out with their warnings. The first steps were stopped after six on purpose, which the DFT code can call a failure.", "run_times": ["search for poses with the learned potential PET-MAD-S 1.6.0 and D3 (125 atoms): 939 s on 16 vCPUs (AMD EPYC).", "r²SCAN+rVV10 first steps from several poses in the DFT code, 6 runs (125 atoms): 281 to 573 s each on 8 vCPUs (AMD EPYC, Intel Xeon).", "r²SCAN+rVV10 relaxation, 4 runs (125 atoms): 158 to 247 s each on 8 vCPUs (AMD EPYC, Intel Xeon).", "relaxations with a learned potential, and not DFT (125 atoms): 27 s on one shared H100.", "r²SCAN+rVV10 forces at displaced structures, for vibrations, in the DFT code (125 atoms): 4,031 s on 8 vCPUs (Intel Xeon).", "r²SCAN+rVV10 single point, 3 runs (125 atoms): 106 to 318 s each on 16 vCPUs (AMD EPYC, Intel Xeon).", "rev-vdW-DF2 and RPBE single points, 2 runs (125 atoms): 115 to 143 s each on 8 vCPUs (Intel Xeon).", "HSE06 single point, 2 runs (125 atoms): 626 to 1,198 s each on 8 vCPUs (AMD EPYC, Intel Xeon).", "run in the DFT code that needed more memory, 2 runs: 780 to 823 s each on 8 vCPUs (AMD EPYC).", "ωB97M-V single point, 2 runs (125 atoms): 1,105 to 2,012 s each on 16 vCPUs (AMD EPYC, Intel Xeon)."]}